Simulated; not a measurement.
{"series": "A film of tetragonal (P4mm) KNbO₃ (001), 17 cation planes thick, at the polar bulk's lattice, between Pt(001) electrodes", "what_changes": "the film's endings", "about": "These values are gathered from the members' own records, and the series may have further members that aren't given here. A pair of members is compared in the methods that have both. The methods disagree on it if two put it in opposite orders, each by more than any stated margin, and it's otherwise too close to tell if one is within that margin. Signs are counted likewise. A percentage is null where the mean size is within the margin. Agreement between methods doesn't show that they're right.", "quantities": [{"quantity": "the electron barrier at the top electrode, with the polarisation pointing towards it, with HSE06's band edges, in eV", "methods_and_checks": ["Each is a shorted, periodic stack at 0 K, relaxed in r²SCAN+rVV10 in VASP from one domain, with interfaces that the learned potential PET-MAD proposed. The other methods are single points on that structure. The electrodes are strained onto the film, by amounts and in cells that can differ between members. An alloy is one ordered arrangement. A stack with an electrode of pure Fe, Co or Ni has collinear spin, and any other has no spin, even if it's magnetic. A barrier is the distance from the Fermi level to the film's band edge, extrapolated to its outermost cations along the straight line of the electrostatic potential at its middle's atoms, whose slope is the field. In a polar (001) fluorite that line is fitted with a tail from each face, which falls to 31% a plane, so its field is the one that the middle would have without the faces' distortions. The values with HSE06's edges are r²SCAN+rVV10's, moved by HSE06's shift of the edge in the film's bulk, so for one bulk their changes are r²SCAN+rVV10's own. These ideal interfaces miss our marks against measured ones, which are rough, oxidised and full of defects. Our 52 barriers with HSE06's edges are a mean of 0.6 eV (28%) off, counting three that we couldn't calculate as wholly wrong, and their changes between electrodes 0.47 eV (94%), with 71% of signs right. In GaN the Fermi level always came out too near the valence band, by up to 1.2 eV. In our own tests, HSE06 in the whole stack differed from its edges alone by a mean of 0.15 eV, and by up to 0.7 (25%). An electrode twice as thick moved two stacks' barriers by up to 0.07 eV (3%), and Quantum ESPRESSO matched VASP's PBEsol barriers to a mean of 0.01 eV (under 1%). Faces of nearly the same energy can have very different barriers, and the search can miss a lower one. Between HfO₂, Hf₀.₅Zr₀.₅O₂ and ZrO₂ on one electrode, beyond the usual shift between those films, 30% of the barriers differed by over 0.25 eV (14% of their mean), and the worst by 2.5 eV, which can reverse the change on switching. So such a difference may come from the face that was found, and not from the film or electrode."]}, {"quantity": "the electron barrier at the top electrode, with the polarisation pointing towards it, in eV", "methods_and_checks": ["Each is a shorted, periodic stack at 0 K, relaxed in r²SCAN+rVV10 in VASP from one domain, with interfaces that the learned potential PET-MAD proposed. The other methods are single points on that structure. The electrodes are strained onto the film, by amounts and in cells that can differ between members. An alloy is one ordered arrangement. A stack with an electrode of pure Fe, Co or Ni has collinear spin, and any other has no spin, even if it's magnetic. A barrier is the distance from the Fermi level to the film's band edge, extrapolated to its outermost cations along the straight line of the electrostatic potential at its middle's atoms, whose slope is the field. In a polar (001) fluorite that line is fitted with a tail from each face, which falls to 31% a plane, so its field is the one that the middle would have without the faces' distortions. These ideal interfaces miss our marks against measured ones, which are rough, oxidised and full of defects. Our 52 barriers with HSE06's edges are a mean of 0.6 eV (28%) off, counting three that we couldn't calculate as wholly wrong, and their changes between electrodes 0.47 eV (94%), with 71% of signs right. In GaN the Fermi level always came out too near the valence band, by up to 1.2 eV. In our own tests, HSE06 in the whole stack differed from its edges alone by a mean of 0.15 eV, and by up to 0.7 (25%). An electrode twice as thick moved two stacks' barriers by up to 0.07 eV (3%), and Quantum ESPRESSO matched VASP's PBEsol barriers to a mean of 0.01 eV (under 1%). Faces of nearly the same energy can have very different barriers, and the search can miss a lower one. Between HfO₂, Hf₀.₅Zr₀.₅O₂ and ZrO₂ on one electrode, beyond the usual shift between those films, 30% of the barriers differed by over 0.25 eV (14% of their mean), and the worst by 2.5 eV, which can reverse the change on switching. So such a difference may come from the face that was found, and not from the film or electrode."]}, {"quantity": "the electron barrier at the top electrode, with the polarisation pointing away from it, with HSE06's band edges, in eV", "methods_and_checks": ["Each is a shorted, periodic stack at 0 K, relaxed in r²SCAN+rVV10 in VASP from one domain, with interfaces that the learned potential PET-MAD proposed. The other methods are single points on that structure. The electrodes are strained onto the film, by amounts and in cells that can differ between members. An alloy is one ordered arrangement. A stack with an electrode of pure Fe, Co or Ni has collinear spin, and any other has no spin, even if it's magnetic. A barrier is the distance from the Fermi level to the film's band edge, extrapolated to its outermost cations along the straight line of the electrostatic potential at its middle's atoms, whose slope is the field. In a polar (001) fluorite that line is fitted with a tail from each face, which falls to 31% a plane, so its field is the one that the middle would have without the faces' distortions. The values with HSE06's edges are r²SCAN+rVV10's, moved by HSE06's shift of the edge in the film's bulk, so for one bulk their changes are r²SCAN+rVV10's own. These ideal interfaces miss our marks against measured ones, which are rough, oxidised and full of defects. Our 52 barriers with HSE06's edges are a mean of 0.6 eV (28%) off, counting three that we couldn't calculate as wholly wrong, and their changes between electrodes 0.47 eV (94%), with 71% of signs right. In GaN the Fermi level always came out too near the valence band, by up to 1.2 eV. In our own tests, HSE06 in the whole stack differed from its edges alone by a mean of 0.15 eV, and by up to 0.7 (25%). An electrode twice as thick moved two stacks' barriers by up to 0.07 eV (3%), and Quantum ESPRESSO matched VASP's PBEsol barriers to a mean of 0.01 eV (under 1%). Faces of nearly the same energy can have very different barriers, and the search can miss a lower one. Between HfO₂, Hf₀.₅Zr₀.₅O₂ and ZrO₂ on one electrode, beyond the usual shift between those films, 30% of the barriers differed by over 0.25 eV (14% of their mean), and the worst by 2.5 eV, which can reverse the change on switching. So such a difference may come from the face that was found, and not from the film or electrode."], "members": [{"member": "ending in KO", "note": "It has doubts on a band edge that may pin a lower method.", "HSE06's edges on r²SCAN+rVV10's line-up": 1.5}, {"member": "ending in NbO₂", "note": "It has doubts on the k-mesh. ", "HSE06's edges on r²SCAN+rVV10's line-up": 0.28}]}, {"quantity": "the electron barrier at the top electrode, with the polarisation pointing away from it, in eV", "methods_and_checks": ["Each is a shorted, periodic stack at 0 K, relaxed in r²SCAN+rVV10 in VASP from one domain, with interfaces that the learned potential PET-MAD proposed. The other methods are single points on that structure. The electrodes are strained onto the film, by amounts and in cells that can differ between members. An alloy is one ordered arrangement. A stack with an electrode of pure Fe, Co or Ni has collinear spin, and any other has no spin, even if it's magnetic. A barrier is the distance from the Fermi level to the film's band edge, extrapolated to its outermost cations along the straight line of the electrostatic potential at its middle's atoms, whose slope is the field. In a polar (001) fluorite that line is fitted with a tail from each face, which falls to 31% a plane, so its field is the one that the middle would have without the faces' distortions. These ideal interfaces miss our marks against measured ones, which are rough, oxidised and full of defects. Our 52 barriers with HSE06's edges are a mean of 0.6 eV (28%) off, counting three that we couldn't calculate as wholly wrong, and their changes between electrodes 0.47 eV (94%), with 71% of signs right. In GaN the Fermi level always came out too near the valence band, by up to 1.2 eV. In our own tests, HSE06 in the whole stack differed from its edges alone by a mean of 0.15 eV, and by up to 0.7 (25%). An electrode twice as thick moved two stacks' barriers by up to 0.07 eV (3%), and Quantum ESPRESSO matched VASP's PBEsol barriers to a mean of 0.01 eV (under 1%). Faces of nearly the same energy can have very different barriers, and the search can miss a lower one. Between HfO₂, Hf₀.₅Zr₀.₅O₂ and ZrO₂ on one electrode, beyond the usual shift between those films, 30% of the barriers differed by over 0.25 eV (14% of their mean), and the worst by 2.5 eV, which can reverse the change on switching. So such a difference may come from the face that was found, and not from the film or electrode."], "members": [{"member": "ending in KO", "note": "It has doubts on a band edge that may pin a lower method.", "r²SCAN+rVV10": 1.28, "PBEsol": 0.99, "LDA": 0.97, "RPBE": 1.05, "TASK": 1.57}, {"member": "ending in NbO₂", "note": "It has doubts on the k-mesh. ", "r²SCAN+rVV10": 0.05, "PBEsol": -0.01, "LDA": -0.03, "RPBE": 0.0, "TASK": 0.14}], "agreement": {"margin": 0.05, "all methods": {"on_each_member's_sign": {"agree": 1, "disagree": 0, "too_close_to_tell": 1}, "on_each_pair's_order": {"agree": 1, "disagree": 0}}, "PBEsol against r²SCAN+rVV10": {"on_each_member's_sign": {"agree": 1, "disagree": 0, "too_close_to_tell": 1}, "on_each_pair's_order": {"agree": 1, "disagree": 0}, "mean_difference": -0.175, "mean_absolute_difference_as_percent_of_the_mean_size": 26.3, "mean_absolute_difference_in_changes_between_members_as_percent_of_their_mean_size": 18.7}, "LDA against r²SCAN+rVV10": {"on_each_member's_sign": {"agree": 1, "disagree": 0, "too_close_to_tell": 1}, "on_each_pair's_order": {"agree": 1, "disagree": 0}, "mean_difference": -0.195, "mean_absolute_difference_as_percent_of_the_mean_size": 29.3, "mean_absolute_difference_in_changes_between_members_as_percent_of_their_mean_size": 18.7}, "RPBE against r²SCAN+rVV10": {"on_each_member's_sign": {"agree": 1, "disagree": 0, "too_close_to_tell": 1}, "on_each_pair's_order": {"agree": 1, "disagree": 0}, "mean_difference": -0.14, "mean_absolute_difference_as_percent_of_the_mean_size": 21.1, "mean_absolute_difference_in_changes_between_members_as_percent_of_their_mean_size": 14.6}, "TASK against r²SCAN+rVV10": {"on_each_member's_sign": {"agree": 1, "disagree": 0, "too_close_to_tell": 1}, "on_each_pair's_order": {"agree": 1, "disagree": 0}, "mean_difference": 0.19, "mean_absolute_difference_as_percent_of_the_mean_size": 28.6, "mean_absolute_difference_in_changes_between_members_as_percent_of_their_mean_size": 16.3}}}, {"quantity": "the upward polarisation in the film's middle, as a share of the bulk's at the same strain, after relaxing from the upward state", "methods_and_checks": ["Each is a shorted, periodic stack at 0 K, relaxed in r²SCAN+rVV10 in VASP from one domain, with interfaces that the learned potential PET-MAD proposed. The other methods are single points on that structure. The electrodes are strained onto the film, by amounts and in cells that can differ between members. An alloy is one ordered arrangement. A stack with an electrode of pure Fe, Co or Ni has collinear spin, and any other has no spin, even if it's magnetic. The barriers' changes on switching also miss our mark. Eight are a mean of 0.7 eV (130%) from measured ones, which is worse than guessing no change. SrRuO₃'s screening length on BaTiO₃ is 2.1 and 3.4 times two measured ones. An electrode twice as thick moved two stacks' changes by 0.05 eV (14 and 10%). Faces of nearly the same energy can have very different barriers, and the search can miss a lower one. Between HfO₂, Hf₀.₅Zr₀.₅O₂ and ZrO₂ on one electrode, beyond the usual shift between those films, 30% of the barriers differed by over 0.25 eV (14% of their mean), and the worst by 2.5 eV, which can reverse the change on switching. So such a difference may come from the face that was found, and not from the film or electrode."], "members": [{"member": "ending in KO", "note": "It has doubts on a band edge that may pin a lower method.", "r²SCAN+rVV10": 0.73}, {"member": "ending in NbO₂", "note": "It has doubts on the k-mesh. ", "r²SCAN+rVV10": 0.78}]}, {"quantity": "the top electrode's electron barrier with the polarisation pointing away from it, less that with it pointing towards it, in eV", "methods_and_checks": ["Each is a shorted, periodic stack at 0 K, relaxed in r²SCAN+rVV10 in VASP from one domain, with interfaces that the learned potential PET-MAD proposed. The other methods are single points on that structure. The electrodes are strained onto the film, by amounts and in cells that can differ between members. An alloy is one ordered arrangement. A stack with an electrode of pure Fe, Co or Ni has collinear spin, and any other has no spin, even if it's magnetic. A barrier is the distance from the Fermi level to the film's band edge, extrapolated to its outermost cations along the straight line of the electrostatic potential at its middle's atoms, whose slope is the field. In a polar (001) fluorite that line is fitted with a tail from each face, which falls to 31% a plane, so its field is the one that the middle would have without the faces' distortions. A cubic electrode on a perovskite starts from one registry in both polarities, and otherwise each polarity has its own lowest interfaces. A change in their bonding can outweigh the imperfect screening, and reverse the sign. The barriers' changes on switching also miss our mark. Eight are a mean of 0.7 eV (130%) from measured ones, which is worse than guessing no change. SrRuO₃'s screening length on BaTiO₃ is 2.1 and 3.4 times two measured ones. An electrode twice as thick moved two stacks' changes by 0.05 eV (14 and 10%). Faces of nearly the same energy can have very different barriers, and the search can miss a lower one. Between HfO₂, Hf₀.₅Zr₀.₅O₂ and ZrO₂ on one electrode, beyond the usual shift between those films, 30% of the barriers differed by over 0.25 eV (14% of their mean), and the worst by 2.5 eV, which can reverse the change on switching. So such a difference may come from the face that was found, and not from the film or electrode."]}, {"quantity": "the top electrode's effective screening length, in Å", "methods_and_checks": ["Each is a shorted, periodic stack at 0 K, relaxed in r²SCAN+rVV10 in VASP from one domain, with interfaces that the learned potential PET-MAD proposed. The other methods are single points on that structure. The electrodes are strained onto the film, by amounts and in cells that can differ between members. An alloy is one ordered arrangement. A stack with an electrode of pure Fe, Co or Ni has collinear spin, and any other has no spin, even if it's magnetic. A barrier is the distance from the Fermi level to the film's band edge, extrapolated to its outermost cations along the straight line of the electrostatic potential at its middle's atoms, whose slope is the field. In a polar (001) fluorite that line is fitted with a tail from each face, which falls to 31% a plane, so its field is the one that the middle would have without the faces' distortions. The effective screening length is ε₀ times the barrier's change on switching, over the displacement field's. A cubic electrode on a perovskite starts from one registry in both polarities, and otherwise each polarity has its own lowest interfaces. A change in their bonding can outweigh the imperfect screening, and reverse the sign. The barriers' changes on switching also miss our mark. Eight are a mean of 0.7 eV (130%) from measured ones, which is worse than guessing no change. SrRuO₃'s screening length on BaTiO₃ is 2.1 and 3.4 times two measured ones. An electrode twice as thick moved two stacks' changes by 0.05 eV (14 and 10%). Faces of nearly the same energy can have very different barriers, and the search can miss a lower one. Between HfO₂, Hf₀.₅Zr₀.₅O₂ and ZrO₂ on one electrode, beyond the usual shift between those films, 30% of the barriers differed by over 0.25 eV (14% of their mean), and the worst by 2.5 eV, which can reverse the change on switching. So such a difference may come from the face that was found, and not from the film or electrode."]}, {"quantity": "the field along the polarisation, in MV/cm", "methods_and_checks": ["Each is a shorted, periodic stack at 0 K, relaxed in r²SCAN+rVV10 in VASP from one domain, with interfaces that the learned potential PET-MAD proposed. The other methods are single points on that structure. The electrodes are strained onto the film, by amounts and in cells that can differ between members. An alloy is one ordered arrangement. A stack with an electrode of pure Fe, Co or Ni has collinear spin, and any other has no spin, even if it's magnetic. A barrier is the distance from the Fermi level to the film's band edge, extrapolated to its outermost cations along the straight line of the electrostatic potential at its middle's atoms, whose slope is the field. In a polar (001) fluorite that line is fitted with a tail from each face, which falls to 31% a plane, so its field is the one that the middle would have without the faces' distortions. A cubic electrode on a perovskite starts from one registry in both polarities, and otherwise each polarity has its own lowest interfaces. A change in their bonding can outweigh the imperfect screening, and reverse the sign. The barriers' changes on switching also miss our mark. Eight are a mean of 0.7 eV (130%) from measured ones, which is worse than guessing no change. SrRuO₃'s screening length on BaTiO₃ is 2.1 and 3.4 times two measured ones. An electrode twice as thick moved two stacks' changes by 0.05 eV (14 and 10%). Faces of nearly the same energy can have very different barriers, and the search can miss a lower one. Between HfO₂, Hf₀.₅Zr₀.₅O₂ and ZrO₂ on one electrode, beyond the usual shift between those films, 30% of the barriers differed by over 0.25 eV (14% of their mean), and the worst by 2.5 eV, which can reverse the change on switching. So such a difference may come from the face that was found, and not from the film or electrode."]}]}